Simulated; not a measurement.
{"property": "migration barrier of a dopant or an impurity", "host": "GeO2", "host_structure": "α-quartz", "guest": "Pd", "defect": "interstitial Pd", "charge": 2, "unpaired_electrons": 0, "choice_of_charge": "A rough first look in r²SCAN tried the charges +2, +1 and 0. This one was taken as the lowest of those over part of the gap. It needn't be the stable one at a given Fermi level.", "definition": "The highest point of the lowest path that was found on which the guest can travel without end in at least one direction, counted from the defect's lowest form (a form is a relaxed local minimum), at a fixed charge and spin. As for diffusion in equilibrium, the path needn't pass through that form, though a guest that starts there has to get out of it first. The guest may take a host atom's site while that atom stays beside it (within 3.3 Å for the lowest form, unless the path has a lower one, and about 4.7 Å on the way, or 0.3 Å more in the larger cell). It leaves out the energy to form the defect, and any trapping at others.", "method": "Plane-wave PAW DFT in our DFT code, on the host's r²SCAN lattice, with the supercell fixed and all atoms free. Forms were relaxed from many starts and joined by climbing-image elastic bands, in r²SCAN at 420 eV, in 72 sites with one mean-value k-point. The search then went on from its low forms and hops in 243 sites with the Γ point. In all it took 139 relaxations and 115 bands in r²SCAN. r²SCAN's barrier is from single points on the deciding structures, at 520 eV with one mean-value k-point. HSE06's adds to each of those the change from r²SCAN to HSE06 in the 72-site cell, where both relaxed the forms and the bands. HSE06 had no search of its own. The barrier has no spin polarisation. Single points at 420 eV, with the searches' k-points, then tested the lowest form and the highest saddle against r²SCAN's triplet and, if that lay under 2.5 eV above, against a start with opposite spins. Warnings about magnetism can come from those. A charged cell has a uniform background, and no correction, which would nearly cancel in a barrier. There is no zero-point, thermal, spin–orbit or added dispersion term.", "known_errors": "Against measured barriers of interstitials, r²SCAN missed 13 in covalent semiconductors, mostly silicon, by 0.11 eV on average (at worst 0.75 too low); 5 of H, Li and He in TiO₂, SnO₂ and In₂O₃ by 0.42 eV on average (at worst 1.15 too low); and 10 loosely measured ones, most in nitrides, by 0.43 eV on average (at worst 1.15 too low). HSE06 did about as well. None was of a halogen or in HfO₂, ZrO₂ or Al₂O₃, and a measured barrier can include trapping or be along a harder direction. The search can miss a lower form or path. A second one, with other random starts and twice the effort, moved 3 of 97 barriers by over 0.1 eV. VASP, on the same structures, came within 0.02 eV of 18 r²SCAN barriers of closed-shell defects in hosts with a gap, on average, and 0.11 at worst.", "migration_barrier_eV": {"r2SCAN": 0.9, "HSE06": 0.86}, "r2SCAN_barrier_is_for_travel": "along [0 0 1]", "directions": {"about": "These are r²SCAN's as relaxed, and those by extent count from form A. Directions and planes are in the conventional cell, and stand for their equivalents, which together may span more dimensions than one path does. All but the lowest had a lighter search, and so are upper bounds.", "r2SCAN_barriers_by_extent_of_travel_eV": {"along [0 0 1]": 0.9, "in all three dimensions": 1.67}}, "path": {"about": "Structures and energies here are r²SCAN's as relaxed, before the final single points, and energies count from form A. A letter stands for all of a form's copies by symmetry, and a hop may be taken either way. Up to five of the lowest forms are listed, with those on the path. Other atoms than those named may lie well off their sites.", "forms": {"A": {"r2SCAN_energy_eV": 0.0, "is": "Pd between the sites. Nearest to the guest are 2 O at 2.00 Å and 2 O at 2.21 Å."}, "B": {"r2SCAN_energy_eV": 0.45, "is": "Pd between the sites. Nearest to the guest are 4 O at 1.96 to 2.20 Å."}, "C": {"r2SCAN_energy_eV": 0.47, "is": "Pd between the sites. Nearest to the guest are 4 O at 1.99 to 2.21 Å."}, "D": {"r2SCAN_energy_eV": 0.5, "is": "Pd between the sites. Nearest to the guest are 4 O at 1.98 to 2.07 Å."}, "E": {"r2SCAN_energy_eV": 0.62, "is": "Pd between the sites. Nearest to the guest are 4 O at 2.01 to 2.16 Å, 1 O at 2.48 Å and 1 Ge at 2.50 Å."}}, "hops": [{"hop": 1, "between": ["A", "C"], "largest_moves": "Pd by 1.3 Å", "r2SCAN_energies_along_it_eV": [0.0, 0.15, 0.78, 0.56, 0.47]}, {"hop": 2, "between": ["B", "C"], "largest_moves": "O by 0.8 Å", "r2SCAN_energies_along_it_eV": [0.45, 0.55, 0.56, 0.55, 0.47]}, {"hop": 3, "between": ["E", "B"], "largest_moves": "Pd by 1.5 Å", "r2SCAN_energies_along_it_eV": [0.62, 0.9, 0.73, 0.53, 0.45], "is_the_highest": true, "its_moments_or_occupations_change_on_the_way": true}, {"hop": 4, "between": ["E", "A"], "largest_moves": "Pd by 1.1 Å", "r2SCAN_energies_along_it_eV": [0.62, 0.85, 0.6, 0.12, 0.0]}], "a_sequence_of_hops_that_repeats": [1, 2, 3, 4], "at_the_highest_saddle": "Nearest to the guest are 4 O at 2.00 to 2.14 Å."}, "r2SCAN_as_relaxed_by_sites_in_the_supercell_eV": {"72": 0.89, "243": 0.9, "72, for the larger cell's form and saddle": 0.89}, "structures": {"about": "The cells are the host's r²SCAN ones. The atoms are those within 4.5 Å of the guest, in Å from it, as r²SCAN relaxed them. The saddle needn't lie beside the lowest form.", "space_group": "P3_121 (152)", "conventional_cell_ang": [[4.986, 0.0, 0.0], [-2.493, 4.318, 0.0], [0.0, 0.0, 5.677]], "supercell_ang": [[-7.48, 12.955, 0.0], [-7.48, -12.955, 0.0], [0.0, 8.637, 17.032]], "lowest_form": ["Pd 0.00 0.00 0.00", "O -1.62 -1.05 -0.51", "O 1.72 0.88 0.52", "O -1.14 -0.10 1.89", "O 0.66 0.94 -1.89", "O 0.70 -2.25 -1.50", "O 1.60 -1.73 1.50", "Ge -2.62 -0.55 0.94", "Ge 1.79 1.99 -0.93", "Ge -0.92 -2.67 -1.03", "Ge 2.78 -0.54 1.03", "O -1.73 2.06 -1.44", "O -0.91 2.53 1.44", "Ge -0.87 1.36 -2.79", "Ge -0.74 1.44 2.79", "O -1.45 -0.19 -3.31", "O 0.89 1.16 3.31", "O -3.55 0.79 0.42", "O 1.09 3.47 -0.42", "O -1.01 -3.56 0.46", "O 3.59 -0.91 -0.45", "Ge -3.41 1.88 -0.97", "Ge 0.08 3.89 0.97", "O -3.54 -1.82 1.59", "O 3.35 2.16 -1.58", "Ge 1.64 -2.92 -2.85", "Ge 1.71 -2.88 2.86", "O -1.77 -3.29 -2.39", "O 3.73 -0.11 2.39"], "highest_saddle": ["Pd 0.00 0.00 0.00", "O -1.47 -0.95 0.96", "O 1.90 0.04 -0.78", "O 1.05 -0.80 1.62", "O -1.16 1.76 -0.38", "O -0.54 -1.68 -1.93", "Ge 2.24 -1.37 0.35", "Ge -0.53 -0.78 2.52", "Ge -2.30 1.33 -1.69", "O 1.09 2.91 0.85", "O 1.59 -2.81 -0.31", "O -0.94 0.81 3.01", "O -1.22 0.81 -2.95", "Ge -0.52 3.29 0.32", "Ge -3.19 -0.98 0.38", "O -3.28 0.06 -1.00", "Ge 0.40 -3.13 -1.58", "Ge 2.93 1.35 -1.49", "Ge -0.55 -0.73 -3.44", "O 1.79 2.56 -2.00", "O 1.09 -0.47 -3.92", "O 3.81 -1.49 0.97", "O -0.76 -2.00 3.68", "O 3.93 1.68 -0.13", "O -3.91 -0.41 1.84", "O -1.38 3.77 1.75", "O -3.58 -2.58 -0.14", "O -0.68 -4.32 -0.93"]}, "warnings_in_any_run_including_those_set_aside": {"cutoff_below_recommended": "The cutoff of 420 eV is below the recommended 500 eV.", "changed_orbitals": "An atom's p, d or f electrons moved to other orbitals or atoms between two SCF runs.", "neb_electronic_states": "The barrier may be based on energies from two different electronic states.", "neb_end_point": "The last end point is at least 0.440 eV higher than another geometry on the same side of the energy maximum, so the barrier from this end point is underestimated.", "lost_moment": "An atom or the cell lost its initial magnetic moment."}, "run_times": ["a first look at one charge, with several r²SCAN relaxations side by side, in our DFT code (73 atoms): 248 s on 16 vCPUs (AMD EPYC).", "a stretch of the search, which is many r²SCAN relaxations and elastic bands, in our DFT code, 4 runs (73 to 244 atoms): 377 to 6,217 s each on 16 vCPUs (AMD EPYC).", "r²SCAN single point, in our DFT code, 2 runs (73 atoms): 18 to 23 s each on 16 vCPUs (AMD EPYC).", "r²SCAN single point, at the higher cutoff and on the finer mesh, in our DFT code, 5 runs (244 atoms): 77 to 102 s each on 16 vCPUs (AMD EPYC).", "relaxations in r²SCAN and then in HSE06, in our DFT code (73 atoms): 82 s on 16 vCPUs (AMD EPYC).", "elastic bands in r²SCAN and then in HSE06, with their ends' relaxations, in our DFT code, 4 runs (73 atoms): 288 to 378 s each on 16 vCPUs (AMD EPYC).", "HSE06 single point, in our DFT code (73 atoms): 54 s on 16 vCPUs (AMD EPYC).", "r²SCAN single points that test a closed shell against spin-polarised states, in our DFT code (244 atoms): 420 s on 16 vCPUs (AMD EPYC).", "r²SCAN and HSE06 single points that test a closed shell against spin-polarised states, in our DFT code, 2 runs (73 atoms): 418 to 429 s each on 16 vCPUs (AMD EPYC)."]}